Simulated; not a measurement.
{"formula": "CaLaMnFeO6", "space_group": "Pc", "property": "orbital make-up of the electronic states", "method": {"name": "r²SCAN+U (U = 1.7 eV on Mn and 2.5 eV on Fe), with Löwdin's projections of the states", "program": "our DFT code", "known_error": "In our tests on eleven compounds of Cr to Ni, VASP's U, which acts on other orbitals than our DFT code's, gave the d states 1 to 9 points more of the valence edge, in one made the lowest empty state another band's, and moved the d states' centre up by up to 0.4 eV and the anion's p down by up to 0.6 in the five where those were compared, while another choice of orbitals often changes a share by 10 to 60% of itself."}, "notes": ["Our DFT code projects the states on free atoms' orbitals, made orthogonal by Löwdin's method, and our own script averages over energy, so counts and shares are approximate.", "A shell's centre is the mean energy of the middle 80% of its filled states, over all its element's atoms, and its marks are the means around their 10% and 90% points. Its count includes its share of the bonds, so a formally empty shell has one too.", "What a shell has below the lowest energy that is counted, as in the 2s bands of N, O and F, is left out, so its count can be short.", "Energies are from the valence-band top, and states are counted down to −12 eV. A shell may have gaps between its marks, so its centre is a mean and needn't be a level. Weight in a distant band can pull a mark far out, and the centre too.", "The U lowers the filled states of the shell that it acts on and raises the empty ones, so these figures depend on its size.", "The shares of the highest filled and the lowest empty state are means over any states that are degenerate with them. Those within 0.3 eV can differ, since a flatter band nearby can outweigh that state.", "The rest of the states lies in shells that aren't named, such as most elements' outer s, or in no orbital, as between the atoms. Most metals' empty p shells aren't projected on, so their neighbours' counts and shares take in part of that weight.", "The empty d shell of Ca is projected on for the shares, and not for the counts.", "The d shells of Ca and La are wide enough to take in part of the neighbours' states, so their weight in the filled states can be too high.", "The f shell of La is empty in the free atom, so its count is mixed in from other states, and its weight in the filled states depends much on the projection.", "The remaining notes are on the crystal's structure and ground state.", "In our tests on oxides, the gap in r²SCAN with a U missed measured ones by 0.5 eV on average, and was about as often too wide as too narrow.", "r²SCAN+U can choose the wrong magnetic order, or give one to a crystal that really has none."], "caution": "The crystal's structure or ground state is in some doubt; see the notes after the results.", "values": {"filled_shells": {"La 5d": {"electrons_per_atom": 1.2, "centre_eV": -3.11, "lower_mark_eV": -5.3, "upper_mark_eV": -1.3}, "La 4f": {"electrons_per_atom": 0.2, "centre_eV": -2.11, "lower_mark_eV": -4.6, "upper_mark_eV": -0.9}, "Mn 3d": {"electrons_per_atom": 4.8, "centre_eV": -4.04, "lower_mark_eV": -5.6, "upper_mark_eV": -1.3}, "Fe 3d": {"electrons_per_atom": 5.6, "centre_eV": -5.9, "lower_mark_eV": -7.1, "upper_mark_eV": -2.0}, "O 2p": {"electrons_per_atom": 5.0, "centre_eV": -2.61, "lower_mark_eV": -5.2, "upper_mark_eV": -0.9}}, "shares_within_0.3_eV_of_the_valence_band_top_percent": {"O 2p": 79, "Fe 3d": 15, "Mn 3d": 2, "La 5d": 1, "the rest": 3}, "shares_within_0.3_eV_of_the_conduction_band_bottom_percent": {"Fe 3d": 42, "Mn 3d": 34, "O 2p": 17, "La 5d": 1, "La 4f": 1, "the rest": 5}, "shares_of_the_highest_filled_state_percent": {"O 2p": 81, "Fe 3d": 16, "the rest": 2}, "shares_of_the_lowest_empty_state_percent": {"Mn 3d": 52, "O 2p": 32, "Fe 3d": 1, "La 4f": 1, "the rest": 14}, "other_spins_edge_below_the_valence_band_top_eV": 0.6, "other_spins_edge_above_the_conduction_band_bottom_eV": 0.02, "top_and_bottom_have_opposite_spins": false}, "structure": {"cell": {"a": 5.427, "b": 5.438, "c": 9.385, "beta": 125.24}, "sites": [["Ca", "2a", 0, 0.2145, 0], ["La", "2a", 0.4877, 0.273, 0.4997], ["Mn", "2a", 0.2423, 0.2502, 0.7503], ["Fe", "2a", 0.7414, 0.2509, 0.2491], ["O", "2a", 0.0023, 0.4616, 0.7877], ["O", "2a", 0.0575, 0.0228, 0.2826], ["O", "2a", 0.4146, 0.472, 0.2118], ["O", "2a", 0.4812, 0.0319, 0.7174], ["O", "2a", 0.5588, 0.2595, 0.9944], ["O", "2a", 0.9363, 0.2359, 0.5051]], "relaxed_in": "r²SCAN+U (U = 1.7 eV on Mn and 2.5 eV on Fe)", "starting_structure": "a calculated one from the Materials Project"}, "ground_state": {"method": "r²SCAN+U", "program": "our DFT code", "energy_above_hull_meV_per_atom": 0, "magnetic_order": "ferromagnetic"}, "notes_on_the_results": {"notes": ["The remaining notes are on the crystal's structure and ground state.", "The gap depends on the magnetic order: on the k-points of the final runs in r²SCAN+U, an order with opposed spins at +18.5 meV per Mn or Fe atom has a gap about 0.4 eV wider than the given order's."]}, "run_times": {"this_property": ["Our DFT code, r²SCAN+U single point with density of states, 2 runs (20 atoms, 100 k-points, 800-point k-mesh for the density of states, spin-polarised): 3.3 to 3.7 min each on 16 vCPUs (AMD EPYC).", "Of these, the runs added for the analysis of the shells (methods run: r²SCAN+U) used 60 vCPU-minutes.", "Of these, the runs added for the analysis of the band edges (methods run: r²SCAN+U) used 53 vCPU-minutes.", "A calculation may also rest on runs that weren't added for it."]}}